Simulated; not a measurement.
{"what": "the C 1s XPS line at a defect", "defect": "a vacancy of Si", "place": "3.8 Å into the 4H-SiC from interface 2, the C face, (000-1), of 4H-SiC under SiO₂", "stack": "SiO₂ on the polar faces of 4H-SiC (model 4)", "model": "The clean cell has 280 atoms and is 11.1 × 11.1 Å in the plane. It repeats 15 Å of 4H-SiC and 11 Å of amorphous SiO₂, with no vacuum. In the plane the 4H-SiC has r²SCAN's lattice constant (a = 3.078 Å). The film is one small, fully bonded network of about 2.3 g/cm³, which stands in for the glass. Interface 1 has 11 Si–O bonds to the film, with one C adatom on a hollow between three Si (the H3 site) and one C atom on a Si site of the top plane. Interface 2 has six C–Si and three C–O bonds to the film. The cell is one of 48 networks that were annealed by switching bonds under a model of springs, with eight H atoms on chosen sorts of site. The learned potential PET-MAD relaxed the lowest, and r²SCAN chose among eight for a low energy, a clean gap, a small field in the channel and a usual density. The cell was aged until 47 anneals and pushes with PET-MAD proposed nothing that r²SCAN put 0.01 eV lower. r²SCAN then relaxed its atoms and its period. A real interface has many local structures, and this is only one.", "method": "XPS binding energies by ΔSCF in VASP 6.6.1, with plane waves to 420 eV and PAW potentials, in the screened hybrid HSE06, the meta-GGA r²SCAN and the GGA PBEsol, each self-consistent. A binding energy is the total energy with one core electron taken from one atom, less the ground state's, with the atoms held. The valence electrons relax about the hole. The hole is spherical and has no spin, and the other core electrons are frozen, so there are no multiplets, spin–orbit splittings, satellites or widths. The structures were relaxed beforehand in our DFT code's HSE06. The runs have the one k-point (¼, ¼, ¼). The electron leaves the cell, and the hole's periodic images are removed by this study's own solution of Komsa and Pasquarello's model, with the layers' calculated optical permittivities. That leaves a lone hole at its nearest interface, with the thick layer on each side going on for ever, and with any layer of under 8.5 Å between them as it is. No layer has free carriers. The defect has the lowest form that a search found near its site, from starts that were built by rule or proposed by learned potentials. It's named as it was built, and its bonds show what it became. Only a few of the added and near atoms have a hole. Most near ones were picked for a bond to an added atom or for the largest change of their potential in our DFT code, so they aren't typical. Each charge has the spin that a search for lower electronic states found in our DFT code, and keeps it with the hole. Of the charges that stayed at the defect, those given are up to three that HSE06 has lowest as the Fermi level crosses the gap of 4H-SiC, with the one at its top, and the neutral one of a bare O vacancy. None under −4 was tried, and those over +4 only for some impurities and added protons. The defect's own images are removed by that model too, with static permittivities, and its cell is lined up with the clean stack at the far atoms. The PAW files are C, H, O and Si_GW. VASP's warning from BRMIX comes once, as a charged cell's run starts from neutral atoms' densities, and is harmless there. Where mixing didn't settle, a run went on by direct minimisation, and any error from FEXCP is that first try's.", "known_errors": "Against measurements, this study's HSE06 values (r²SCAN's at metals) were off on average by 0.32 eV (28.4%) in 55 shifts of atoms at interfaces or defects (with the right sign in 50 of the 51 of 0.3 eV or more), 0.33 eV (12.1%) in 16 shifts between layers (with the right sign in 16 of the 16 of 0.3 eV or more) and 0.42 eV (42% of a typical shift of 1 eV) in 38 lines counted from another element's or from a metal's Fermi level. Our marks are 25% with nine right signs in ten for each of the first two groups, and 0.5 eV for the third. By those, the first misses. Without GeO₂'s values, whose miss led us to change Ge's PAW file, the first group was 0.29 eV (26.6%) off, and the first misses. 49 more measured values have no calculated one. A measured peak's assignment to a bonding is itself often inferred, and some were measured on another shell, as Ga's and Ge's 3d. As a test of the frozen core, HSE06's shifts between gas molecules were set against all-electron ΔSCF in PySCF: C 1s was, on average over 6 shifts, 0.09 eV (2%) off, mostly too large. In r²SCAN, a cell of twice the area moved six shifts in three clean stacks by up to 0.04 eV (4% of a shift of 1 eV), and a 4 × 4 mesh of k-points by up to 0.01. A shift between two layers includes this model's interface dipole. Its error can only be judged from the band offsets, which have the functional's own error too. In our DFT code's HSE06 its barrier for holes from 4H-SiC into amorphous SiO₂, at its (0001) face, is 0.30 eV (11%) under the median of 4 laboratories' measurements, which span 1.1 eV. Over this study's defects the size checks average 0.02, 0.03 and 0.07 eV at charges 0, ±1 and ±2 (about 9, 3 and 6% of the initial-state changes), though far-reaching forms have none. At ±3 and ±4, where few have one, the correction for the defect's images averages 0.4 eV (25%). No higher charge has one, so those are the least sure. ", "notes": ["With the defect in charge +2, a neighbouring C has moved into the vacant site; C75 lies 2.4 Å from its own site in the clean stack; C75 has moved onto the site of Si60.", "With the defect in charge +1, a neighbouring C has moved into the vacant site; C75 lies 2.3 Å from its own site in the clean stack; C75 has moved onto the site of Si60.", "An unpaired electron splits the lines of the atoms that it lies on, and the values are of the mean.", "No value is given where it wasn't run, as r²SCAN's hole had drawn electrons into an empty level. That is so in HSE06 for C75 in charge +2 and C75 in charge +1.", "No value is given where the hole pulls an empty level under the filled ones, and draws electrons into it, which sudden photoemission need not do. That is so in r²SCAN and PBEsol for C75 in charge +2 and C75 in charge +1."], "conventions": "A shift is positive where the binding energy is higher, and counts from a layer's mean line in the clean stack: C 1s from that of the 4H-SiC. A mean line is that of the layer's regular inner atoms, with their mean initial state and the mean screening of up to three of them. A shift's initial-state part is that of the core's Kohn–Sham level in the ground state, and its final-state part is the rest, which comes from how the hole is screened. Each binding energy is calculated as a difference from the same line in a gas, and put on an absolute scale by the measured C 1s at 290.91 eV in CH₄ (as given in Huang, J. Chem. Theory Comput., 20, 7990, 2024). A shift uses no measured value. The valence edge of 4H-SiC is its bulk's, at the layer's middle in the clean stack, in each functional's own bands, and a crystal's includes spin–orbit coupling. Its distance from this cell's last filled level is our DFT code's, with r²SCAN's for PBEsol. A measurement from the Fermi level is higher by that level's height over the edge. An IAO charge is an atom's charge in our DFT code's intrinsic atomic orbitals, in HSE06, without the hole. Atoms keep their numbers in the clean stack. A depth counts from the plane that divides two layers, which an interface's own atoms can lie on either side of. Interface 1 is the Si face, (0001), of 4H-SiC under SiO₂. Interface 2 is the C face, (000-1), of 4H-SiC under SiO₂. Added atoms follow the last. A change is an atom's binding energy with the defect, less its own in the clean stack. Places in Å count from the defect's centre, with z across the layers. In the model of the images the defect is three Gaussian charges of either sign, at that centre and 4 Å above and below it, which add up to its own and are fitted to the far atoms' levels. A size check is what a cell of twice the area, relaxed again, would add to a line's initial-state part, going by the potential at that atom in our DFT code's HSE06. The values don't include it.", "mean_lines_of_the_clean_stack": [{"line": "C 1s", "layer": "4H-SiC", "inner_atoms": 60, "of_which_a_hole_counts_in_the_mean": 1, "shift_eV": "the zero", "C 1s binding energy from the valence edge of 4H-SiC, eV": {"HSE06": 281.5, "r²SCAN": 281.8, "PBEsol": 282.25}, "standard_deviation_of_their_initial_state_shifts_in_PBEsol_eV": 0.08, "slope_of_the_layer's_initial_state_shifts_along_z_in_PBEsol_eV_per_nm": -0.07, "part of the line that is screening by the other layers, in the continuum model, eV": 0.04}], "the_same_atoms_in_the_clean_stack": [{"atom": "C75", "place": "5.7 Å into the 4H-SiC from interface 2", "bonds_angstrom": {"Si76": 1.886, "Si90": 1.887, "Si79": 1.888, "Si60": 1.891}, "iao_charge": -1.05, "C 1s shift, eV": {"HSE06": 0.07, "r²SCAN": 0.07, "PBEsol": 0.07}, "parts_of_PBEsol's_shift_eV": {"initial_state": 0.07, "final_state": 0.0}}, {"atom": "C37", "place": "3.2 Å into the 4H-SiC from interface 2", "bonds_angstrom": {"Si60": 1.885, "Si46": 1.891, "Si51": 1.894, "Si22": 1.901}, "iao_charge": -1.06, "C 1s shift, eV": {"HSE06": 0.19, "r²SCAN": 0.18, "PBEsol": 0.17}, "parts_of_PBEsol's_shift_eV": {"initial_state": 0.16, "final_state": 0.01}}], "with_the_defect": [{"charge": "+2", "net_spin_moment_mu_B": 0, "Fermi levels at which our DFT code's HSE06 has it lowest of the charges that stayed at the defect, in eV over the valence edge of 4H-SiC where that layer comes nearest, in a gap of 3.13 eV": [0.0, 1.26], "place": "3.9 Å into the 4H-SiC from interface 2", "new_bonds_angstrom": {"C37–C75": 1.53, "C44–C75": 1.51, "C45–C75": 1.52}, "broken_bonds_angstrom": {"C75–Si76": 3.58, "C75–Si79": 3.59, "C75–Si90": 3.58}, "atoms_with_a_hole": [{"atom": "C75", "which": "0.5 Å from the defect's centre", "place": "3.4 Å into the 4H-SiC from interface 2", "bonds_angstrom": {"C44": 1.51, "C45": 1.521, "C37": 1.526}, "bond_angles_degrees": [119, 119, 119], "iao_charge": 0.19, "size_check_eV": 0.01}, {"atom": "C37", "which": "1.6 Å from the defect's centre", "place": "3.2 Å into the 4H-SiC from interface 2", "bonds_angstrom": {"C75": 1.526, "Si46": 1.978, "Si51": 1.983, "Si22": 1.988}, "iao_charge": -0.73, "C 1s shift, eV": {"HSE06": 2.09, "r²SCAN": 2.02, "PBEsol": 1.89}, "parts_of_PBEsol's_shift_eV": {"initial_state": 2.07, "final_state": -0.18}, "change_eV": {"HSE06": 1.9, "r²SCAN": 1.84, "PBEsol": 1.72}, "parts_of_PBEsol's_change_eV": {"initial_state": 1.92, "final_state": -0.2}, "size_check_eV": -0.01}], "near_atoms_angstrom": {"C75": [-0.01, 0.0, -0.5], "C44": [-0.36, -1.46, -0.61], "C37": [1.45, 0.43, -0.63], "C45": [-1.09, 1.05, -0.66], "Si48": [0.87, -2.87, -0.02], "Si51": [2.91, -0.75, 0.02], "Si59": [-2.93, 0.7, -0.01], "Si58": [-2.11, -2.15, 0.01], "Si46": [2.06, 2.2, 0.0], "Si54": [-0.81, 2.91, -0.02], "Si29": [-0.41, -1.68, -2.6], "Si22": [1.68, 0.51, -2.6], "Si79": [1.29, -1.24, 2.61], "Si90": [-1.73, -0.5, 2.6], "Si76": [0.43, 1.75, 2.6], "Si30": [-1.25, 1.2, -2.67], "C15": [0.03, -0.02, -3.38]}, "PBEsol's initial-state changes of the near atoms' lines, with no hole, eV": {"C75 1s": 4.37, "C44 1s": 1.97, "C37 1s": 1.92, "C45 1s": 1.88, "Si48 2p": 0.96, "Si51 2p": 0.95, "Si59 2p": 0.94, "Si58 2p": 1.01, "Si46 2p": 0.99, "Si54 2p": 0.94, "Si29 2p": 1.1, "Si22 2p": 1.02, "Si79 2p": 1.27, "Si90 2p": 1.31, "Si76 2p": 1.31, "Si30 2p": 1.05, "C15 1s": 0.8}}, {"charge": "+1", "net_spin_moment_mu_B": 1, "hirshfeld_spins_in_dft's_HSE06": {"C75": 0.53}, "Fermi levels at which our DFT code's HSE06 has it lowest of the charges that stayed at the defect, in eV over the valence edge of 4H-SiC where that layer comes nearest, in a gap of 3.13 eV": [1.27, 2.0], "place": "3.9 Å into the 4H-SiC from interface 2", "new_bonds_angstrom": {"C37–C75": 1.57, "C44–C75": 1.57, "C45–C75": 1.57}, "broken_bonds_angstrom": {"C75–Si76": 3.47, "C75–Si79": 3.48, "C75–Si90": 3.47}, "atoms_with_a_hole": [{"atom": "C75", "which": "0.4 Å from the defect's centre", "place": "3.5 Å into the 4H-SiC from interface 2", "bonds_angstrom": {"C44": 1.567, "C45": 1.569, "C37": 1.573}, "bond_angles_degrees": [117, 117, 117], "iao_charge": -0.04, "size_check_eV": 0.0}, {"atom": "C37", "which": "1.7 Å from the defect's centre", "place": "3.2 Å into the 4H-SiC from interface 2", "bonds_angstrom": {"C75": 1.573, "Si22": 1.939, "Si46": 1.945, "Si51": 1.951}, "iao_charge": -0.74, "C 1s shift, eV": {"HSE06": 1.29, "r²SCAN": 1.26, "PBEsol": 1.21}, "parts_of_PBEsol's_shift_eV": {"initial_state": 1.28, "final_state": -0.07}, "change_eV": {"HSE06": 1.1, "r²SCAN": 1.08, "PBEsol": 1.04}, "parts_of_PBEsol's_change_eV": {"initial_state": 1.12, "final_state": -0.08}, "size_check_eV": -0.02}], "near_atoms_angstrom": {"C75": [0.0, 0.01, -0.39], "C44": [-0.37, -1.49, -0.64], "C37": [1.49, 0.44, -0.64], "C45": [-1.12, 1.08, -0.68], "Si48": [0.85, -2.86, -0.02], "Si51": [2.9, -0.73, 0.02], "Si58": [-2.09, -2.15, 0.01], "Si59": [-2.91, 0.71, -0.02], "Si46": [2.07, 2.18, 0.0], "Si54": [-0.82, 2.89, -0.03], "Si29": [-0.41, -1.69, -2.57], "Si22": [1.68, 0.51, -2.57], "Si79": [1.27, -1.23, 2.61], "Si90": [-1.7, -0.49, 2.6], "Si76": [0.43, 1.73, 2.6], "Si30": [-1.25, 1.21, -2.64], "C15": [0.02, -0.02, -3.36]}, "PBEsol's initial-state changes of the near atoms' lines, with no hole, eV": {"C75 1s": 2.51, "C44 1s": 1.14, "C37 1s": 1.12, "C45 1s": 1.08, "Si48 2p": 0.46, "Si51 2p": 0.46, "Si58 2p": 0.5, "Si59 2p": 0.44, "Si46 2p": 0.49, "Si54 2p": 0.45, "Si29 2p": 0.31, "Si22 2p": 0.28, "Si79 2p": 0.94, "Si90 2p": 0.98, "Si76 2p": 0.99, "Si30 2p": 0.28, "C15 1s": 0.21}}, {"charge": "−2", "net_spin_moment_mu_B": 2, "hirshfeld_spins_in_dft's_HSE06": {"C37": 0.1, "C44": 0.55, "C45": 0.55}, "Fermi levels at which our DFT code's HSE06 has it lowest of the charges that stayed at the defect, in eV over the valence edge of 4H-SiC where that layer comes nearest, in a gap of 3.13 eV": [2.34, 2.78], "place": "3.9 Å into the 4H-SiC from interface 2", "atoms_with_a_hole": [{"atom": "C75", "which": "2.0 Å from the defect's centre", "place": "5.9 Å into the 4H-SiC from interface 2", "bonds_angstrom": {"Si90": 1.786, "Si79": 1.797, "Si76": 1.798}, "bond_angles_degrees": [113, 114, 114], "iao_charge": -1.16, "C 1s shift, eV": {"HSE06": -2.58, "r²SCAN": -2.54, "PBEsol": -2.38}, "parts_of_PBEsol's_shift_eV": {"initial_state": -1.85, "final_state": -0.53}, "change_eV": {"HSE06": -2.65, "r²SCAN": -2.61, "PBEsol": -2.45}, "parts_of_PBEsol's_change_eV": {"initial_state": -1.92, "final_state": -0.53}, "size_check_eV": -0.05}, {"atom": "C37", "which": "2.0 Å from the defect's centre", "place": "3.1 Å into the 4H-SiC from interface 2", "bonds_angstrom": {"Si22": 1.791, "Si51": 1.802, "Si46": 1.804}, "bond_angles_degrees": [111, 114, 116], "iao_charge": -1.14, "C 1s shift, eV": {"HSE06": -2.53, "r²SCAN": -2.49, "PBEsol": -2.34}, "parts_of_PBEsol's_shift_eV": {"initial_state": -1.73, "final_state": -0.61}, "change_eV": {"HSE06": -2.72, "r²SCAN": -2.67, "PBEsol": -2.51}, "parts_of_PBEsol's_change_eV": {"initial_state": -1.89, "final_state": -0.62}, "size_check_eV": 0.06}], "near_atoms_angstrom": {"C37": [1.84, 0.51, -0.71], "C75": [-0.02, -0.01, 2.05], "C44": [-0.45, -1.88, -0.7], "C45": [-1.41, 1.35, -0.75], "Si46": [2.11, 2.15, -0.01], "Si51": [2.95, -0.71, 0.02], "Si76": [0.41, 1.67, 2.5], "Si58": [-2.11, -2.2, 0.04], "Si79": [1.24, -1.2, 2.51], "Si48": [0.88, -2.93, 0.01], "Si59": [-2.97, 0.74, 0.01], "Si54": [-0.85, 2.95, -0.01], "Si90": [-1.68, -0.48, 2.53], "Si22": [1.74, 0.51, -2.5], "Si29": [-0.41, -1.71, -2.54], "Si30": [-1.26, 1.23, -2.61], "C15": [0.03, -0.02, -3.31]}, "PBEsol's initial-state changes of the near atoms' lines, with no hole, eV": {"C37 1s": -1.89, "C75 1s": -1.92, "C44 1s": -0.87, "C45 1s": -0.93, "Si46 2p": -1.12, "Si51 2p": -1.13, "Si76 2p": -1.11, "Si58 2p": -0.99, "Si79 2p": -1.13, "Si48 2p": -0.99, "Si59 2p": -0.97, "Si54 2p": -0.97, "Si90 2p": -1.16, "Si22 2p": -1.24, "Si29 2p": -1.03, "Si30 2p": -1.07, "C15 1s": -0.96}}, {"charge": "−3", "net_spin_moment_mu_B": 1, "hirshfeld_spins_in_dft's_HSE06": {"C45": 0.55}, "Fermi levels at which our DFT code's HSE06 has it lowest of the charges that stayed at the defect, in eV over the valence edge of 4H-SiC where that layer comes nearest, in a gap of 3.13 eV": [2.79, 3.13], "place": "3.9 Å into the 4H-SiC from interface 2", "atoms_with_a_hole": [{"atom": "C75", "which": "2.1 Å from the defect's centre", "place": "6.0 Å into the 4H-SiC from interface 2", "bonds_angstrom": {"Si76": 1.779, "Si90": 1.779, "Si79": 1.786}, "bond_angles_degrees": [114, 115, 115], "iao_charge": -1.19, "C 1s shift, eV": {"HSE06": -3.05, "r²SCAN": -3.0, "PBEsol": -2.83}, "parts_of_PBEsol's_shift_eV": {"initial_state": -2.58, "final_state": -0.25}, "change_eV": {"HSE06": -3.12, "r²SCAN": -3.06, "PBEsol": -2.89}, "parts_of_PBEsol's_change_eV": {"initial_state": -2.65, "final_state": -0.24}, "size_check_eV": -0.02}, {"atom": "C37", "which": "2.1 Å from the defect's centre", "place": "3.1 Å into the 4H-SiC from interface 2", "bonds_angstrom": {"Si22": 1.784, "Si46": 1.784, "Si51": 1.791}, "bond_angles_degrees": [113, 115, 116], "iao_charge": -1.18, "C 1s shift, eV": {"HSE06": -3.02, "r²SCAN": -2.97, "PBEsol": -2.78}, "parts_of_PBEsol's_shift_eV": {"initial_state": -2.45, "final_state": -0.33}, "change_eV": {"HSE06": -3.2, "r²SCAN": -3.14, "PBEsol": -2.95}, "parts_of_PBEsol's_change_eV": {"initial_state": -2.61, "final_state": -0.34}, "size_check_eV": -0.03}], "near_atoms_angstrom": {"C44": [-0.47, -1.86, -0.7], "C37": [1.86, 0.53, -0.71], "C75": [-0.01, 0.01, 2.1], "C45": [-1.42, 1.35, -0.76], "Si48": [0.82, -2.9, -0.02], "Si46": [2.12, 2.15, 0.0], "Si58": [-2.07, -2.2, 0.0], "Si51": [2.94, -0.71, 0.01], "Si79": [1.24, -1.2, 2.51], "Si76": [0.42, 1.68, 2.51], "Si54": [-0.84, 2.94, 0.0], "Si90": [-1.67, -0.49, 2.52], "Si59": [-2.97, 0.72, 0.0], "Si29": [-0.42, -1.73, -2.49], "Si22": [1.72, 0.5, -2.49], "Si30": [-1.26, 1.21, -2.61], "C15": [0.03, -0.03, -3.3]}, "PBEsol's initial-state changes of the near atoms' lines, with no hole, eV": {"C44 1s": -2.49, "C37 1s": -2.61, "C75 1s": -2.65, "C45 1s": -1.53, "Si48 2p": -1.54, "Si46 2p": -1.59, "Si58 2p": -1.6, "Si51 2p": -1.56, "Si79 2p": -1.56, "Si76 2p": -1.56, "Si54 2p": -1.36, "Si90 2p": -1.56, "Si59 2p": -1.39, "Si29 2p": -1.7, "Si22 2p": -1.71, "Si30 2p": -1.55, "C15 1s": -1.54}}], "agreement_of_the_functionals_on_the_changes": {"margin": 0.1, "all methods": {"on_each_atom's_sign": {"agree": 6, "disagree": 0}, "on_each_pair's_order": {"agree": 13, "disagree": 0, "too_close_to_tell": 2}}, "r²SCAN against HSE06": {"on_each_atom's_sign": {"agree": 6, "disagree": 0}, "on_each_pair's_order": {"agree": 13, "disagree": 0, "too_close_to_tell": 2}, "mean_difference": 0.0217, "mean_absolute_difference_as_percent_of_the_mean_size": 2.0, "mean_absolute_difference_in_changes_between_atoms_as_percent_of_their_mean_size": 2.2}, "PBEsol against HSE06": {"on_each_atom's_sign": {"agree": 6, "disagree": 0}, "on_each_pair's_order": {"agree": 13, "disagree": 0, "too_close_to_tell": 2}, "mean_difference": 0.108, "mean_absolute_difference_as_percent_of_the_mean_size": 7.7, "mean_absolute_difference_in_changes_between_atoms_as_percent_of_their_mean_size": 7.9}}, "median minutes for one hole on 32 CPUs, with each functional starting from the last one's orbitals": {"PBEsol": 5.6, "r²SCAN": 6.2, "HSE06": 30.6}, "run_times": ["single points of the ground state in VASP, in PBEsol, then r²SCAN, then HSE06, 5 runs (279 to 280 atoms): 1,542 to 4,862 s each on 32 vCPUs (AMD EPYC).", "single points with a core hole in VASP, in PBEsol, then r²SCAN, then HSE06, 9 runs (279 to 280 atoms): 1,014 to 3,916 s each on 32 vCPUs (AMD EPYC, Intel Xeon).", "single points with a core hole in VASP, in PBEsol, then r²SCAN, 2 runs (279 atoms): 709 to 740 s each on 32 vCPUs (AMD EPYC, Intel Xeon)."]}